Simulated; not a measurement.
{"formula": "Co3TeO8", "space_group": "R-3m", "property": "relaxed structure and formation energy", "method": {"name": "r²SCAN+U+rVV10 (U = 2.3 eV on Co)", "program": "dft", "known_error": "On oxides and halides with a U in our tests, it missed measured formation enthalpies by 0.03 eV per atom and volumes by 2% on average. Its competing phases and elements may have used any of our builds. Put on one zero, their energies agreed within 0.13 meV per atom in nine of ten, but about one magnetic run in fifty ended in another state."}, "notes": ["The values with spin–orbit coupling rest on a further run, with no atom moved and the spins started along c. All the others leave it out.", "The hull is built from a list of measured and predicted phases of these elements, in the same method. Most of those were relaxed by a learned potential and then loosely by DFT, which in a few left the potential's cell as it was.", "The energies of the metals with a U, and of O₂, F₂ and Cl₂, each have a shift that is fitted to measured formation enthalpies.", "A label such as O1 counts that element's sites, in the structure's order.", "The formation energy is relative to Co's fitted energy, trigonal Te and O₂'s fitted energy.", "The relaxed crystal is itself among the listed phases, one from the Materials Project.", "r²SCAN+U+rVV10 can choose the wrong magnetic order, or give one to a crystal that really has none."], "caution": "Some of these results are doubtful; see the notes after them.", "values": {"formation_energy_eV_per_atom": -0.995, "energy_above_hull_meV_per_atom": 144, "band_gap_eV": 0.0, "states_at_fermi_level_per_eV_per_atom": 0.04, "unenhanced_sommerfeld_coefficient_mJ_per_K2_per_mol_of_atoms": 0.09, "density_g_per_cm3": 5.66, "volume_Å3_per_atom": 10.57, "magnetic_order": "ferromagnetic", "kind_of_order_is_decided_in_this_method": true, "net_moment_μB_per_formula_unit": 1.0, "formation_energy_with_spin_orbit_eV_per_atom": -0.991, "band_gap_with_spin_orbit_eV": 0.0, "states_at_fermi_level_with_spin_orbit_per_eV_per_atom": 0.04, "dimensions_of_bonding": 2, "is_polar": false, "nearest_neighbours_Å": {"Co–O": 1.87, "Te–O": 1.94}, "neighbours": {"Co": "6 O (2 at 1.87 and 4 at 1.92 Å) [CoO₆ octahedron, angles 81 to 99°]", "Te": "6 O at 1.94 Å [TeO₆ octahedron, angles 83 to 97°]", "O1": "3 Co at 1.87 Å", "O2": "2 Co at 1.92 Å and 1 Te at 1.94 Å"}, "shortest_distances_of_other_pairs_Å": {"Co–Co": 2.88}, "lowest_mixture_of_other_formulas": [{"formula": "Co2TeO6", "space_group": "P4_2/mnm", "share_of_atoms": 0.75, "formation_energy_eV_per_atom": -1.184, "structure_is_by_analogy": true}, {"formula": "Co3O4", "space_group": "Fd-3m", "share_of_atoms": 0.194, "formation_energy_eV_per_atom": -1.294, "structure_is_from": "the Materials Project"}, {"formula": "O2", "share_of_atoms": 0.056}], "energy_above_that_mixture_meV_per_atom": 144}, "structure": {"cell": {"a": 5.757, "c": 13.259}, "sites": [["Co", "9d", 0.5, 0, 0.5], ["Te", "3b", 0, 0, 0.5], ["O", "6c", 0, 0, 0.231], ["O", "18h", 0.1651, 0.8349, 0.0928]], "relaxed_in": "r²SCAN+U+rVV10 (U = 2.3 eV on Co)", "before_relaxation": {"source": "a calculated one from the Materials Project", "space_group": "R-3m", "cell": {"a": 5.759, "c": 13.662}, "sites": [["Co", "9d", 0.5, 0, 0.5], ["Te", "3b", 0, 0, 0.5], ["O", "6c", 0, 0, 0.2291], ["O", "18h", 0.1646, 0.8354, 0.095]]}}, "notes_on_the_results": {"notes": ["DFT reaches this structure both by itself and after a learned potential has taken the relaxation's first steps. No distortion of lower symmetry was looked for, except any that an order of spins or orbitals brings, so the crystal may be unstable against one.", "The states at the Fermi level are averaged over about 0.1 eV. Its bands overlap so little that this average may be what gives it most of them, so they and the Sommerfeld coefficient are only rough.", "Through its 6 O, Co shares edges with 4 Co and 2 Te. Through its 6 O, Te shares edges with 6 Co.", "The strongest bonds, judged by their lengths, form layers, and the shortest contact between those is O–O at 2.96 Å.", "Another structure of this formula, one from the Materials Project in space group P6_3mc, lies 48 meV per atom below the crystal. That structure has a formation energy of −1.043 eV per atom and 10.1 Å³ per atom, and is listed with 24 atoms in its primitive cell. On its own mesh of k-points, that structure's gap is 0.6 eV in r²SCAN+U+rVV10 (a full calculation may find another magnetic order, and a gap that differs by about 1 eV).", "Occupations of the d shells' natural orbitals, out of 1 for each spin, with U = 2.3 eV on Co: Co, majority 0.99 × 3, 0.37, 0.36 and minority 0.99 × 2, 0.85, 0.35 × 2.", "Any gap is under 0.05 eV, as the valence and conduction bands touch or nearly do. They are at most 0.01 eV apart.", "With spin–orbit coupling any gap is at most 0.02 eV.", "The crystal comes out as a metal with its U, which suits insulators: a U favours moments, and an order of charges or orbitals that would open a gap can be missed."]}, "run_times": {"relaxation_and_ground_state": ["The learned potential PET-OMat, first guess at the structure, which DFT may not use (12 atoms): 8 s on 4 vCPUs (AMD EPYC).", "r²SCAN+U+rVV10 single point, 9 runs (spin-polarised): from 9 s (12 atoms, 4×4×4 k-mesh) to 92 s (24 atoms, 108 k-points, light settings) on 4 vCPUs, summing to 3.4 min.", "r²SCAN+U+rVV10 search for the lowest filling of the orbitals, 3 runs (12 atoms, spin-polarised, light settings): from 56 s to 5.7 min (both of those: 3×3×3 k-mesh) on 4 vCPUs, summing to 8.0 min.", "r²SCAN+U+rVV10 relaxation, 4 runs (12 atoms, spin-polarised): from 11 s (4×4×4 k-mesh, 5 steps) to 23 s (5×5×5 k-mesh, 9 steps) on 4 vCPUs, summing to 66 s.", "r²SCAN+U+rVV10 relaxation (24 atoms, 196 k-points, spin-polarised, 9 steps): 26 s on 16 vCPUs (AMD EPYC 9R45).", "r²SCAN+U+rVV10 single point, 4 runs (12 atoms, light settings): from 10 s (175 k-points) to 17 s (175 k-points, spin-polarised) on 4 vCPUs (AMD EPYC), summing to 56 s.", "r²SCAN+U+rVV10 single point, 10 runs (spin-polarised, light settings): from 9 s (12 atoms, 6×6×6 k-mesh) to 29 s (24 atoms, 98 k-points) on 16 vCPUs (AMD EPYC), summing to 2.8 min.", "r²SCAN+U+rVV10 relaxation, 8 runs (spin-polarised): from 9 s (12 atoms, 676 k-points, 2 steps) to 1.8 min (24 atoms, 160 k-points, 11 steps) on 16 vCPUs (AMD EPYC), summing to 5.6 min.", "r²SCAN+U+rVV10 single point with band energies, 5 runs (12 atoms, 7×7×7 k-mesh, spin-polarised): from 13 s (bands at 13 k-points) to 38 s (bands at 114 k-points) on 4 vCPUs, summing to 2.0 min.", "r²SCAN+U+rVV10 single point with band energies (12 atoms, 7×7×7 k-mesh, bands at 690 k-points, spin-polarised): 19 s on 16 vCPUs (AMD EPYC).", "r²SCAN+U+rVV10 single point with density of states (12 atoms, 175 k-points, 1,400-point k-mesh for the density of states, spin-polarised): 84 s on 4 vCPUs (Intel Xeon 6975P-C).", "r²SCAN+U+rVV10+SOC single point with density of states (12 atoms, 175 k-points, 1,400-point k-mesh for the density of states): 92 s on 16 vCPUs (Intel Xeon 6975P-C).", "r²SCAN+U+rVV10+SOC single point with band energies (12 atoms, 175 k-points, bands at 15 k-points): 66 s on 16 vCPUs (Intel Xeon).", "Together these used 4.2 vCPU-hours."]}}